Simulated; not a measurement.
{"formula": "ZnPt2RhO6", "space_group": "Cmmm", "property": "magnetic ground state among collinear orders", "method": {"name": "r²SCAN", "program": "dft", "known_error": "On oxides and halides that come out as metals without a U in our tests, it told rightly whether a magnet has a net moment or is an antiferromagnet in 25 of 44, and gave moments to 32 of 38 that have no magnetic order. Its competing phases and elements may have used any of our builds. Put on one zero, their energies agreed within 0.13 meV per atom in nine of ten, but about one magnetic run in fifty ended in another state."}, "notes": ["The moments are spins alone, and a site's is that within a sphere whose radius is about 0.4 of its atom's shortest bond.", "The values with spin–orbit coupling rest on a further run, with no atom moved and the spins started along c. All the others leave it out.", "Without a U, r²SCAN can turn an insulating oxide or halide with moments into a metal.", "r²SCAN can give a metal moments that are too large, or that the real one lacks, and can choose the wrong order."], "caution": "Some of these results are doubtful; see the notes after them.", "values": {"magnetic_order": "ferromagnetic", "kind_of_order_is_decided_in_this_method": false, "net_moment_μB_per_formula_unit": 0.38, "magnetisation_T": 0.039, "site_moments_μB": {"Rh": 0.23}, "spin_polarisation_at_fermi_level_percent": -88, "with_spin_orbit": {"sizes_of_spin_moments_μB": {"Rh": 0.23}, "net_spin_moment_μB_per_formula_unit": 0.39}, "without_it_on_the_same_k_points": {"sizes_of_spin_moments_μB": {"Rh": 0.24}, "net_spin_moment_μB_per_formula_unit": 0.4}, "list_of_orders": [{"order": "spins opposed in all of the Rh–Rh pairs at 3.12 Å and all at 6.14 Å", "energy_meV_per_magnetic_atom": 0.0}, {"order": "parallel spins", "energy_meV_per_magnetic_atom": 0}, {"order": "spins opposed in none of the Rh–Rh pairs at 3.12 Å and half at 6.14 Å", "energy_meV_per_magnetic_atom": 4.9}, {"order": "spins opposed in none of the Rh–Rh pairs at 3.12 Å and all at 6.14 Å (0.3 μB on Rh)", "energy_meV_per_magnetic_atom": 5.1}]}, "structure": {"cell": {"a": 7.1, "b": 10.022, "c": 3.121}, "sites": [["Zn", "2a", 0, 0, 0], ["Pt", "4f", 0.25, 0.25, 0.5], ["Rh", "2b", 0.5, 0, 0], ["O", "4j", 0, 0.1487, 0.5], ["O", "8p", 0.2067, 0.3719, 0]], "relaxed_in": "r²SCAN", "starting_structure": "a calculated one from the Open Quantum Materials Database"}, "ground_state": {"method": "r²SCAN", "program": "dft", "energy_above_hull_meV_per_atom": 69}, "notes_on_the_results": {"notes": ["By their coarse meshes of k-points, the list's energies can be several meV off.", "The polarisation is averaged over about 0.1 eV, and is negative since it favours the minority spin.", "The magnetic order is undecided, since the lowest states are too close to rank with confidence. One of them has opposed spins and no net moment, and the values are for another.", "This is the lowest state found from nine collinear starts. The list's distances and energies, per Rh, are from rougher runs with fewer k-points, on the structure relaxed from parallel spins. With the two compared states relaxed and with the full k-points, the best other state lies 1.1 meV per Rh higher. The list leaves out further states, from +11.1 up."]}}